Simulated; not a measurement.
{"formula": "La2BeGa2O7", "space_group": "P-42_1m", "property": "spin–orbit splittings at the band edges", "method": {"name": "r²SCAN with spin–orbit coupling", "program": "dft", "known_error": "In our tests on 11 semiconductors with no atom heavier than tellurium, r²SCAN's split-off energies were typically 5% under the measured ones (in Carrier and Wei, arXiv:cond-mat/0403409), while its gaps are usually too narrow, and its spin splittings have had only one test against measurement (Sakano et al., arXiv:1205.3005)."}, "notes": ["The bands, and so the gap, were made self-consistent with spin–orbit coupling, with no atom moved.", "The remaining notes are on the crystal's structure and ground state.", "The gap in r²SCAN is typically 20 to 30% too narrow, by our tests."], "structure": {"cell": {"a": 7.782, "c": 5.249}, "sites": [["La", "4e", 0.1673, 0.6673, 0.487], ["Be", "2a", 0, 0, 0], ["Ga", "4e", 0.3496, 0.8496, 0.0299], ["O", "2c", 0, 0.5, 0.8126], ["O", "4e", 0.3653, 0.8653, 0.6846], ["O", "8f", 0.0893, 0.1474, 0.8112]], "relaxed_in": "r²SCAN", "starting_structure": "a calculated one from the Materials Project"}, "values": {"r²SCAN_gap_without_the_coupling_eV": 4.46, "r²SCAN_gap_with_the_coupling_eV": 4.44, "valence_top_at": "Γ", "conduction_bottom_at": "Γ", "valence_spin_splitting_meV": 0, "valence_spin_splitting_coefficient_α_eV_Å": 0.08, "conduction_spin_splitting_meV": 0, "conduction_spin_splitting_coefficient_α_eV_Å": "under 0.05"}, "ground_state": {"method": "r²SCAN", "program": "dft", "energy_above_hull_meV_per_atom": 46, "magnetic_order": "none"}, "notes_on_the_results": {"notes": ["Without the coupling, neither edge is a threefold level that lies clear of the other bands, so no split-off energy is given.", "Spins at the valence edge: the band's two branches lie within 1 meV of each other. Near Γ they part by 2αk, with a linear coefficient α of 0.08 eV Å across [0 0 1] and next to nothing along it. The two branches carry next to no spin.", "Spins at the conduction edge: the band's two branches lie within 1 meV of each other. Near Γ they have no splitting that is linear in k, or one with a coefficient under 0.05 eV Å."]}, "run_times": {"this_property": ["r²SCAN+SOC single point with band energies (24 atoms, 24 k-points, with a search for the band edges over many further k-points): 88 s on 16 vCPUs (Intel Xeon)."]}}